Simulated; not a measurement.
{"formula": "K2ZnNp3O12", "space_group": "C2/m", "property": "relaxed structure and formation energy", "method": {"name": "r²SCAN", "program": "dft", "known_error": "On compounds of Pa to Cm in our tests, with or without rVV10, it missed over 50 measured formation enthalpies by 0.07 to 0.08 eV per atom and 147 volumes by 2.2% on average."}, "notes": ["The values with spin–orbit coupling rest on a further run, with no atom moved and the spins started along c. All the others leave it out. With Pa to Cm we haven't tested the coupling's effect on the formation energy against measurement, and it can differ much between functionals and between programs.", "The hull is built from a list of measured and predicted phases of these elements, in the same method. Most of those were relaxed by a learned potential and then loosely by DFT, which in a few left the potential's cell as it was.", "In our tests the cohesive energies of Th to Cm missed by up to 1 eV per atom.", "A label such as Np1 counts that element's sites, in the structure's order.", "The formation energy is relative to bcc K, hcp Zn, α-Np and O₂ molecules.", "Our list of phases has no other structure of this formula, so none was compared.", "A partly filled 5f shell has several states in r²SCAN, and a calculation can end in one that is up to 0.1 eV per atom above the lowest, with another gap and another ranking of the magnetic orders. An order of the 5f electrons can distort a crystal far more here than it really does: in our tests it strained a cubic one by 3.5%.", "The moments on neptunium are the spins alone, without the orbital moment, which opposes the spin and is usually as large or larger. The real moments on neptunium, and their order, may be quite different, or they may vanish.", "Neptunium has no stable isotope, so this crystal is radioactive.", "Its two gaps alone don't show whether spin–orbit coupling has inverted the bands.", "With spin–orbit coupling a gap in r²SCAN is usually too narrow, unless the bands are inverted, so it needn't be nearer the real one than the gap without.", "r²SCAN can choose the wrong magnetic order, or give one to a crystal that really has none."], "caution": "Some of these results are doubtful; see the notes after them.", "structure": {"cell": {"a": 12.605, "b": 7.921, "c": 7.338, "beta": 120.72}, "sites": [["K", "4i", 0.3192, 0, 0.488], ["Zn", "2a", 0, 0, 0], ["Np", "2c", 0, 0, 0.5], ["Np", "4e", 0.25, 0.25, 0], ["O", "4i", 0.0614, 0, 0.3148], ["O", "4i", 0.316, 0, 0.0743], ["O", "8j", 0.1307, 0.1874, 0.0645], ["O", "8j", 0.1322, 0.1956, 0.6827]], "relaxed_in": "r²SCAN", "before_relaxation": {"source": "a calculated one from the Alexandria database", "space_group": "R-3m", "cell": {"a": 7.902, "c": 17.719}, "sites": [["K", "6c", 0, 0, 0.3741], ["Zn", "3a", 0, 0, 0], ["Np", "9d", 0.5, 0, 0.5], ["O", "18h", 0.1295, 0.8705, 0.1908], ["O", "18h", 0.1288, 0.8712, 0.936]]}}, "values": {"formation_energy_eV_per_atom": -2.536, "energy_above_hull_meV_per_atom": 76, "cohesive_energy_eV_per_atom": 5.33, "band_gap_eV": 0.66, "gap_is_direct": false, "least_direct_gap_eV": 0.67, "density_g_per_cm3": 5.52, "volume_Å3_per_atom": 17.5, "magnetic_order": "ferromagnetic", "kind_of_order_is_decided_in_this_method": false, "net_moment_μB_per_formula_unit": 1.0, "formation_energy_with_spin_orbit_eV_per_atom": -2.591, "band_gap_with_spin_orbit_eV": 0.44, "dimensions_of_bonding": 3, "is_polar": false, "nearest_neighbours_Å": {"Np–O": 1.86, "Zn–O": 2.03, "K–O": 2.82}, "neighbours": {"K": "6 O at 2.82 to 3.16 Å [2 more O at 3.67 Å]", "Zn": "6 O (2 at 2.03 and 4 at 2.08 Å) [ZnO₆ octahedron, angles 87 to 93°]", "Np1": "6 O (2 at 1.88 and 4 at 2.17 Å, the nearest two 180° apart) [NpO₆ octahedron, uneven bonds]", "Np2": "6 O (2 at 1.86, 2 at 2.07 and 2 at 2.11 Å) [NpO₆ octahedron, uneven bonds, angles 87 to 93°]", "O1 and O3": "1 Np at 1.86 to 1.88 Å, 1 Zn at 2.03 to 2.08 Å and 1 K at 2.82 to 3.16 Å", "O2 and O4": "2 Np at 2.07 to 2.17 Å (137 to 140° apart) and 1 K at 2.92 to 3.02 Å"}, "shortest_distances_of_other_pairs_Å": {"Zn–Np": 3.67, "K–Zn": 3.78, "K–Np": 3.78, "Np–Np": 3.94}, "lowest_mixture_of_other_formulas": [{"formula": "K2Np2O7", "space_group": "Imma", "share_of_atoms": 0.611, "formation_energy_eV_per_atom": -2.895, "structure_is_from": "Alexandria"}, {"formula": "NpO3", "space_group": "I4/mcm", "share_of_atoms": 0.222, "formation_energy_eV_per_atom": -2.971, "structure_is_by_analogy": true}, {"formula": "ZnO", "space_group": "P6_3mc", "share_of_atoms": 0.111, "formation_energy_eV_per_atom": -1.636, "structure_is_from": "the Materials Project"}, {"formula": "O2", "space_group": "C2/m", "share_of_atoms": 0.056, "formation_energy_eV_per_atom": -0.028, "structure_is_from": "the Materials Project"}], "energy_above_that_mixture_meV_per_atom": 76}, "notes_on_the_results": {"notes": ["DFT reaches this structure both by itself and after a learned potential has taken the relaxation's first steps. No distortion of lower symmetry was looked for, except any that an order of spins or orbitals brings, so the crystal may be unstable against one.", "Another state ties with parallel spins, which are shown by convention.", "The crystal's relaxation began in space group R-3m with 18 atoms in the primitive cell, and didn't keep that symmetry.", "Through its 6 O, Zn shares corners with 6 Np. Through its 6 O, each Np shares corners with 2 Zn and 4 Np (Np–O–Np 137 to 140°). That count leaves out K.", "The magnetic order is undecided, since the lowest states are too close to rank with confidence.", "The band gap runs from the top of the valence bands at the zone-boundary point k = (0, 0, 0.5) in the majority spin to the bottom of the conduction bands at Γ in the other. The least direct gap within one spin lies at the zone-boundary point k = (0, 0, 0.5). r²SCAN puts the filled 5f levels of neptunium too high and the empty ones too low, so the real gap may be much wider than r²SCAN's, as it was by 1.5 to 2 eV in our tests of three dioxides. Here k is in the reciprocal axes of the conventional cell."]}, "run_times": {"relaxation_and_ground_state": ["The learned potential PET-OMat, first guess at the structure, which DFT may not use (18 atoms): 9 s on 4 vCPUs (Intel Xeon).", "r²SCAN single point, 6 runs (18 atoms): from 22 s (3×3×3 k-mesh, spin-polarised) to 69 s (98 k-points, spin-polarised, light settings) on 4 vCPUs, summing to 4.3 min.", "r²SCAN single point, 24 runs (spin-polarised): from 18 s (36 atoms, 49 k-points, light settings) to 10 min (36 atoms, 54 k-points, light settings) on 16 vCPUs (Intel Xeon), summing to 39 min.", "r²SCAN relaxation, 5 runs (spin-polarised): from 79 s (18 atoms, 4×4×4 k-mesh, 6 steps) to 16 min (36 atoms, 108 k-points, 14 steps) on 16 vCPUs (Intel Xeon), summing to 30 min.", "r²SCAN single point with band energies, 3 runs (18 atoms, spin-polarised): from 26 s (48 k-points, bands at 17 k-points) to 84 s (196 k-points, bands at 146 k-points) on 16 vCPUs (Intel Xeon), summing to 2.8 min.", "r²SCAN+SOC single point with band energies, 2 runs (18 atoms, 48 k-points): 3.6 min (bands at 17 k-points) and 8.4 min (with a search for the band edges over many further k-points) on 16 vCPUs (Intel Xeon).", "Together these used 23 vCPU-hours."]}}